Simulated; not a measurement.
{"formula": "SrCuSeF", "space_group": "P4/nmm", "property": "Seebeck coefficient against doping and temperature", "of": {"carriers": "electrons"}, "method": {"name": "Boltzmann equation at a constant relaxation time, on r²SCAN's bands with spin–orbit coupling", "program": "The DFT code and BoltzTraP2 26.3.1", "known_error": "In our only tests with gaps over 1 eV in r²SCAN, on three oxides and TiCoSb, whose gaps reach 2.2 eV, it fell short of all 14 measured coefficients, typically by a third. Our checks add no k-points between the lines that a note describes, so a value can occasionally be off by several times what they show, above all where many bands cross near an edge, as in a supercell."}, "notes": ["Each mass is that of one parabolic band with as many electrons and the same conductivity or Seebeck coefficient.", "The values without an axis are for grains of all orientations side by side.", "While one sign of carrier conducts, the coefficient depends on how the relaxation time changes with energy, and not on its length. The second set of values has scattering in proportion to the density of states, which in doped crystals missed measurements by more, nearly always falling short, and sometimes had the wrong sign.", "The highest power factor is sought among the dopings of 10¹⁷ to 10²¹ per cm³ that give the coefficient the carriers' own sign, and leave the Fermi level within 0.5 eV of the gap.", "Doping only moves the Fermi level in the static crystal's bands, which is crude at 10²¹ per cm³. Phonon drag and polarons are left out, and whether the crystal can be so doped or so heated isn't calculated.", "The remaining notes are on the crystal's structure and ground state.", "r²SCAN puts Cu's and Ag's filled d levels too high, so such a compound's gap is typically 0.6 to 1.1 eV too narrow, and can close."], "caution": "Some of these results are doubtful; see the notes after them.", "values": {"net_doping_per_cm3": [1e+18, 1e+19, 1e+20, 1e+21], "seebeck_coefficient_microvolt_per_K": {"300 K": [-336, -154, -44, null], "600 K": [-428, -236, -85, null], "900 K": [-484, -289, -121, null]}, "seebeck_coefficient_with_scattering_by_density_of_states_microvolt_per_K": {"300 K": [-289, -113, -19, null], "600 K": [-374, -184, -42, null], "900 K": [-425, -231, -66, null]}, "seebeck_coefficient_by_axis_microvolt_per_K": {"a": {"300 K": [-336, -154, -44, null], "600 K": [-427, -236, -85, null], "900 K": [-484, -290, -123, null]}, "c": {"300 K": [-337, -155, -44, null], "600 K": [-428, -236, -84, null], "900 K": [-482, -288, -116, null]}}, "conductivity_over_relaxation_time_1e18_per_ohm_m_s": {"300 K": [0.094, 0.91, 7.7, null], "600 K": [0.087, 0.86, 7.4, null], "900 K": [0.081, 0.8, 7.0, null]}, "conductivity_over_relaxation_time_by_axis_1e18_per_ohm_m_s": {"a": {"300 K": [0.1, 1.0, 8.5, null], "600 K": [0.098, 0.96, 8.3, null], "900 K": [0.09, 0.89, 7.9, null]}, "c": {"300 K": [0.071, 0.69, 5.9, null], "600 K": [0.066, 0.65, 5.7, null], "900 K": [0.061, 0.6, 5.3, null]}}, "undoped_seebeck_coefficient_microvolt_per_K": {"900 K": -596}, "undoped_seebeck_coefficient_with_scattering_by_density_of_states_microvolt_per_K": {"900 K": -945}, "undoped_seebeck_coefficient_by_axis_microvolt_per_K": {"a": {"900 K": -486}, "c": {"900 K": -1021}}, "undoped_conductivity_over_relaxation_time_1e18_per_ohm_m_s": {"900 K": 0.00018}, "undoped_conductivity_over_relaxation_time_by_axis_1e18_per_ohm_m_s": {"a": {"900 K": 0.00021}, "c": {"900 K": 0.00011}}, "undoped_carriers_of_each_sign_per_cm3": {"900 K": 1800000000000000.0}, "fermi_level_above_the_conduction_band_bottom_eV": {"300 K": [-0.03, 0.04, 0.24, null], "600 K": [-0.13, 0.0, 0.23, null], "900 K": [-0.24, -0.06, 0.2, null]}, "conductivity_mass_in_electron_masses": {"300 K": [0.3, 0.31, 0.37, null], "600 K": [0.32, 0.33, 0.38, null], "900 K": [0.35, 0.35, 0.4, null]}, "seebeck_mass_in_electron_masses": {"300 K": [0.29, 0.29, 0.31, null], "600 K": [0.3, 0.3, 0.32, null], "900 K": [0.31, 0.31, 0.33, null]}, "highest_power_factor_over_relaxation_time_1e10_W_per_m_K2_s": {"300 K": 2.2, "600 K": 5.9, "900 K": 10}, "doping_at_that_power_factor_per_cm3": {"300 K": 1e+19, "600 K": 4e+19, "900 K": 7e+19}, "seebeck_coefficient_at_that_power_factor_microvolt_per_K": {"300 K": -134, "600 K": -138, "900 K": -142}, "gap_of_these_bands_eV": 1.71}, "structure": {"origin_choice": 2, "cell": {"a": 4.05, "c": 8.846}, "sites": [["Sr", "2c", 0.25, 0.25, 0.3392], ["Cu", "2a", 0.75, 0.25, 0], ["Se", "2c", 0.25, 0.25, 0.8318], ["F", "2b", 0.75, 0.25, 0.5]], "relaxed_in": "r²SCAN", "starting_structure": "a calculated one from the Materials Project"}, "ground_state": {"method": "r²SCAN", "program": "dft", "energy_above_hull_meV_per_atom": 0, "magnetic_order": "none"}, "notes_on_the_results": {"notes": ["The bands have a gap of 1.71 eV, against a gap of 1.75 eV without spin–orbit coupling.", "Within 0.3 eV of their bottom, the conduction bands have minima at Γ (one valley).", "The sums count the calculated bands' states within 1.2 eV of the band edges, with BoltzTraP2's limit on the Fermi function's argument (fd._FD_XMAX) set to 60. For the second set, our script finds the mean squared velocity at each energy in bins of 0.005 meV, on up to eight randomly shifted k-meshes.", "BoltzTraP2 interpolated the bands from 282 k-points that symmetry leaves distinct, and misses further points near the edges by about 1 meV. The crystal's lattice planes lie up to 8.8 Å apart, so each k-point near a band edge was put on a line of 12 across the zone, at right angles to those planes. As a check, the sums were repeated with lines of half as many, and with a Fourier series that is smoother from one line to the next, each time with other random shifts. That changes the given tables of Seebeck coefficients and conductivities by 1% or less, with a coefficient's size taken as at least 86 μV/K and at most 500.", "The undoped values hang on the gap, and the coefficient above all on the assumption that electrons and holes have the same relaxation time. At 900 K they hold only for a perfect crystal, since a real one's defects can outnumber so few carriers. At 300 and 600 K so few carriers cross the gap that they aren't given.", "A null Seebeck coefficient at one doping is where the Fermi level would lie over 0.5 eV beyond the gap, which wasn't calculated."]}, "run_times": {"this_property": ["r²SCAN+SOC single point with band energies, 3 runs (8 atoms, 64 k-points): from 12 s (bands at 57 k-points) to 13 s (bands at 64 k-points) on 16 vCPUs (AMD EPYC), summing to 38 s.", "r²SCAN+SOC single point with band energies (8 atoms, 64 k-points, bands at 151 k-points): 58 s on 4 vCPUs (Intel Xeon).", "BoltzTraP2, band interpolation and Boltzmann transport, 3 runs (8 atoms, 8 bands): from 13 s (282 irreducible k-points) to 17 s (208 irreducible k-points) on 4 vCPUs (AMD EPYC), summing to 46 s.", "BoltzTraP2, band interpolation and search for valleys (8 atoms, 8 bands, 137 irreducible k-points): 3 s on 4 vCPUs (AMD EPYC).", "Together these used 17 vCPU-minutes."]}}